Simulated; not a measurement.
{"formula": "Hf2Rh5Sb", "space_group": "Pbam", "property": "Mössbauer parameters", "of": {"nucleus": "121Sb"}, "method": {"name": "r²SCAN", "program": "dft", "known_error": "In our tests its isomer shifts missed 16 measured ones by 0.5 mm/s on average, and its quadrupole couplings missed 83 measured ones of various elements, three of them Sb's, by 10% in the median."}, "notes": ["The parameters are for atoms at rest. Velocities are for the γ ray of 37.13 keV. The coupling is eQVzz, for the ground level's tabulated quadrupole moment Q of −543 mb (Stone, IAEA, INDC(NDS)-0833, 2021).", "The isomer shift is against InSb, from the density at the nucleus by a straight line that is fitted to the measured shifts of 16 sites. In our tests that line put InSb itself at +0.47 mm/s, and not at zero. How well it ranks similar crystals hasn't been tested.", "Spin–orbit coupling is left out, which can move the gradients at and beside Hf and Sb. In our tests it moved some heavy elements' by next to nothing, and Bi's in Bi₂Se₃ by over half."], "caution": "The crystal's structure or ground state is in some doubt; see the notes after the results.", "structure": {"cell": {"a": 5.611, "b": 10.966, "c": 4.116}, "sites": [["Hf", "4g", 0.1741, 0.1442, 0], ["Rh", "2b", 0, 0, 0.5], ["Rh", "4g", 0.1974, 0.3887, 0], ["Rh", "4h", 0.0663, 0.7458, 0.5], ["Sb", "2d", 0, 0.5, 0.5]], "relaxed_in": "r²SCAN", "starting_structure": "a calculated one from the Alexandria database"}, "values": {"sites": {"Sb": {"isomer_shift_mm_per_s": 3.34, "quadrupole_coupling_mm_per_s": -4.86, "Vzz_1e21_V_per_m2": 11.1, "asymmetry": 0.37, "Vzz_axis": "at 75° to its shortest bond (to Rh)"}}}, "ground_state": {"method": "r²SCAN", "program": "dft", "energy_above_hull_meV_per_atom": 0, "magnetic_order": "none"}, "notes_on_the_results": {"notes": ["By Löwdin's projections, Sb's valence shell holds 1.41 s and 3.37 p electrons, of which the p orbital along the axis of Vzz holds 1.08 electrons, and the two across it 1.14 each on average. These counts move charge from anions to cations, so they compare only between sites with like neighbours, and to about 0.03 electron. In our tests an imbalance of under 0.2 electron followed the gradient poorly. In a few test crystals an s electron was worth about −19 mm/s of shift, and a p electron +1.", "The remaining notes are on the crystal's structure and ground state.", "The ground state's bands, in r²SCAN, touch or overlap only slightly, and that functional can close a real gap."]}, "run_times": {"this_property": ["r²SCAN single point with electric field gradients, 2 runs (16 atoms): 15 s (378 k-points) and 45 s (704 k-points) on 16 vCPUs.", "r²SCAN single point (16 atoms, 378 k-points): 36 s on 16 vCPUs (Intel Xeon).", "Together these used 26 vCPU-minutes."]}}